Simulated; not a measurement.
{"material": "TaSiAs", "space_group": "P4/nmm (129)", "method": "Plane-wave PAW DFT in our DFT code, on a perfect, fully ordered crystal, which may really be disordered, or stable only at another pressure or temperature. The main method, r²SCAN, relaxed it at 0 K within its space group, and searched its primitive cell for a lower electronic or magnetic state. Its Fermi surface is in r²SCAN, PBEsol, LAK (the meta-GGA of Lebeda, Aschebrock and Kümmel), HSE06 and r²SCAN with spin–orbit coupling, all from that structure and any moments, with no further search. Spin–orbit coupling is left out unless it's named. The interpolated bands were cut into sheets at a row of energies, for a thermal mean at 295 K, and Chambers's formula was summed over the electrons' semiclassical orbits on them, without magnetic breakdown. Except in any section on phonons, the scattering isn't calculated. Every state is assumed to have either the same mean free path λ or the same relaxation time, whose size then cancels from the weak-field Hall coefficient. In PBEsol the sheets are the program's coarser ones, since the run with the usual ones failed. The Hall tensors for assumed scattering in PBEsol, at 295 K, and any bands' parts of them, come instead from further runs, in which our own code summed the weak-field limit of Chambers's formula over the sheets' triangles, with no orbits. Those sheets were cut at the usual accuracy.", "definitions": "The Hall tensor R is that of E = (R B) × J, and is negative for electrons. Its mean is a third of its trace. The Hall density is 1/|eR|, from that mean, and counts the carriers only for a single round pocket. ρλ is the resistivity times an equal path, and its mean is that of the mean conductivity. The Hall mobility is the size of the mean R over the mean resistivity, so in an anisotropic metal it mixes directions. It's left out where the anisotropy is extreme, or puts it above the mobility for every choice of axes. The ballistic conductance is per area of the named plane. x lies along a, y in the plane of a and b, and z at right angles to both.", "tests": "Our tests, as shares of a Hall tensor's largest component (or of 0.5e-10 m³/C, if that is more), for assumed scattering: in the main method, finer meshes and sheets moved about 4,000 metals' tensors at 0 K by a median 0.3%, about one in 100 by over 10%, and the worst by 56%. Our own sum over the triangles stands in for the orbits where the usual sheets failed, where ρλ differs over tenfold between directions, or where the tensors at 0 and 295 K lie very far apart. In PBEsol, VASP with BoltzTraP2 repeated 131 cells of up to 8 atoms within a median 2.5% for equal paths and 5% for equal times, though a tenth were over about 20% off, and the worst 73%. The finer settings moved the mean transverse magnetoresistance at 100 T nm by a median 0.3% of itself and up to 20%, where it's over 0.001%. HSE06's k-mesh is twice as coarse as the others', and neither it nor the phonons' meshes were tested.", "lab_check": "Our Hall coefficients missed their lab check, which was fixed beforehand for equal paths. In 15 nonmagnetic compounds at room temperature, two of them silicides and none an aluminide, the main method's differed from the measured ones by a median 59%, with one sign wrong, and 5 of 14 elements' signs were wrong too. For equal times the compounds' differed by 57%, with no sign wrong. With the phonons' own scattering they differed by 39%, with no sign wrong, in the 14 that gave a value. Most of the measurements are of films or were read off figures, and three doubtful ones were left out. Other studies of three of our worst misses, which we looked for only afterwards, differ from those used by up to tenfold and lie nearer to ours, so these figures may overstate our errors up to twofold.", "doubts": ["Some of these results are doubtful; see the notes after them."], "with_the_phonons'_scattering": "Its phonons weren't calculated, so its stability is unchecked too.", "Hall_coefficient_at_295_K_for_assumed_scattering_1e-10_m3_C": {"r²SCAN": {"equal_mean_free_paths": {"field along a": 0.465, "field along c": 12.0, "mean": 4.31}, "equal_relaxation_times": {"field along a": -2.16, "field along c": -5.22, "mean": -3.18}}, "PBEsol": {"equal_mean_free_paths": {"field along a": -0.253, "field along c": 15.2, "mean": 4.9}, "equal_relaxation_times": {"field along a": -2.44, "field along c": -4.6, "mean": -3.16}}, "LAK": {"equal_mean_free_paths": {"field along a": 0.394, "field along c": 9.55, "mean": 3.45}, "equal_relaxation_times": {"field along a": -3.25, "field along c": -4.05, "mean": -3.52}}, "HSE06": {"equal_mean_free_paths": {"field along a": 0.754, "field along c": 12.4, "mean": 4.62}, "equal_relaxation_times": {"field along a": -3.49, "field along c": -4.38, "mean": -3.79}}, "r²SCAN with spin–orbit coupling": {"equal_mean_free_paths": {"field along a": -4.55, "field along c": 14.8, "mean": 1.89}, "equal_relaxation_times": {"field along a": -9.49, "field along c": -20.4, "mean": -13.1}}}, "its_mean_for_equal_paths": {"sign": "All 5 methods with a value have it positive, though they share that assumption.", "range_across_methods_1e-10_m3_C": 3.01, "as_percent_of_their_mean_size": 79.0, "equal_times_give_the_opposite_sign_in": ["r²SCAN", "PBEsol", "LAK", "HSE06", "r²SCAN with spin–orbit coupling"]}, "by_band_in_r²SCAN_for_equal_paths": {"about": "The bands near the Fermi level, upwards in energy, but for those with next to no part. Two that a screw axis sticks together on a face of the zone count as one.", "bands": [{"percent_of_the_conductivity": 49.4, "part_of_the_mean_Hall_coefficient_1e-10_m3_C": 17.1}, {"percent_of_the_conductivity": 50.6, "part_of_the_mean_Hall_coefficient_1e-10_m3_C": -12.8}]}, "magnetoresistance": {"about": "The rise of the resistivity in a field, in % and to no finer than 0.001, for equal paths. It depends only on the field times the path. A mean is over fields and currents along x, y and z. These values have no lab check.", "transverse_mean": {"r²SCAN": {"100 T nm": 4.5, "1000 T nm": 110.0}, "PBEsol": {"100 T nm": 4.5, "1000 T nm": 110.0}, "LAK": {"100 T nm": 4.1, "1000 T nm": 100.0}, "HSE06": {"100 T nm": 4.4, "1000 T nm": 110.0}, "r²SCAN with spin–orbit coupling": {"100 T nm": 3.9, "1000 T nm": 120.0}}, "longitudinal_mean": {"r²SCAN": {"100 T nm": 2.0, "1000 T nm": 28.0}, "PBEsol": {"100 T nm": 1.9, "1000 T nm": 26.0}, "LAK": {"100 T nm": 1.9, "1000 T nm": 29.0}, "HSE06": {"100 T nm": 2.1, "1000 T nm": 30.0}, "r²SCAN with spin–orbit coupling": {"100 T nm": 1.4, "1000 T nm": 25.0}}, "in_r²SCAN_at_100_T_nm": {"field along x": {"current along x": 2.3, "current along y": 4.5, "current along z": 4.6}, "field along y": {"current along x": 4.5, "current along y": 2.3, "current along z": 4.6}, "field along z": {"current along x": 4.3, "current along y": 4.3, "current along z": 1.4}}}, "Fermi_surface": {"r²SCAN": {"rho_lambda_1e-16_ohm_m2": {"along a": 31.8, "along c": 27.1, "mean": 30.1}, "mean_speed_1e5_m_s": 4.82, "ballistic_conductance_1e15_S_m2": {"(001)": 0.245, "(100)": 0.234, "(110)": 0.23, "(101)": 0.248, "(111)": 0.242}}, "PBEsol": {"rho_lambda_1e-16_ohm_m2": {"along a": 33.4, "along c": 26.5, "mean": 30.8}, "mean_speed_1e5_m_s": 4.58, "ballistic_conductance_1e15_S_m2": {"(001)": 0.244, "(100)": 0.221, "(110)": 0.218, "(101)": 0.243, "(111)": 0.235}}, "LAK": {"rho_lambda_1e-16_ohm_m2": {"along a": 29.1, "along c": 28.9, "mean": 29.1}, "mean_speed_1e5_m_s": 4.92, "ballistic_conductance_1e15_S_m2": {"(001)": 0.238, "(100)": 0.255, "(110)": 0.248, "(101)": 0.26, "(111)": 0.257}}, "HSE06": {"rho_lambda_1e-16_ohm_m2": {"along a": 31.8, "along c": 29.8, "mean": 31.1}, "mean_speed_1e5_m_s": 5.35, "ballistic_conductance_1e15_S_m2": {"(001)": 0.229, "(100)": 0.234, "(110)": 0.228, "(101)": 0.242, "(111)": 0.237}}, "r²SCAN with spin–orbit coupling": {"rho_lambda_1e-16_ohm_m2": {"along a": 38.9, "along c": 35.7, "mean": 37.8}, "mean_speed_1e5_m_s": 3.99, "ballistic_conductance_1e15_S_m2": {"(001)": 0.189, "(100)": 0.187, "(110)": 0.19, "(101)": 0.198, "(111)": 0.196}}}, "at_0_K": {"Hall_coefficient_1e-10_m3_C": {"r²SCAN": {"equal_mean_free_paths": {"field along a": 4.38, "field along c": 15.6, "mean": 8.13}, "equal_relaxation_times": {"field along a": -0.313, "field along c": -5.1, "mean": -1.91}}}, "largest_change_of_a_component_with_finer_meshes_and_sheets_in_r²SCAN": {"equal_mean_free_paths": {"1e-10_m3_C": 0.051, "percent_of_the_largest_component": 0.3}, "equal_relaxation_times": {"1e-10_m3_C": 0.042, "percent_of_the_largest_component": 0.8}}}, "copper_calculated_likewise": {"Hall_coefficient_at_295_K_1e-10_m3_C": {"with_the_phonons'_scattering": {"r²SCAN": -0.399, "PBEsol": -0.389, "RPBE": -0.477}, "equal_mean_free_paths": {"r²SCAN": -0.357, "PBEsol": -0.358, "LAK": -0.35, "HSE06": -0.375}, "equal_relaxation_times": {"r²SCAN": -0.452, "PBEsol": -0.453, "LAK": -0.444, "HSE06": -0.472}}, "transverse_magnetoresistance_at_100_T_nm_percent": {"r²SCAN": 0.027, "PBEsol": 0.027, "LAK": 0.027, "HSE06": 0.028}}, "structure_in_r²SCAN": {"conventional_cell": {"lengths_A": [3.5021, 3.5021, 7.869], "angles_deg": [90.0, 90.0, 90.0]}, "primitive_vectors_A": [[3.5021, 0.0, 0.0], [0.0, 3.5021, 0.0], [0.0, 0.0, 7.869]], "fractional_sites": [["Ta", 0.5, 0.0, 0.2546], ["Ta", 0.0, 0.5, 0.7454], ["Si", 0.0, 0.0, 0.0], ["Si", 0.5, 0.5, 0.0], ["As", 0.5, 0.0, 0.6123], ["As", 0.0, 0.5, 0.3877]]}, "notes_on_the_results": {"doubts": ["The mean Hall coefficient's sign depends on the scattering: r²SCAN's for equal paths is the opposite of that for equal times, and so may be wrong.", "In r²SCAN its bands' parts of the mean Hall coefficient for equal paths nearly cancel, so unequal scattering could change even its sign."]}, "run_times": ["r²SCAN relaxation of the crystal, with a search for lower electronic states, in our DFT code (6 atoms): 41 s on 32 vCPUs (AMD EPYC).", "r²SCAN Fermi sheets at 295 K, with their orbits in a magnetic field, in our DFT code (6 atoms): 96 s on 16 vCPUs (AMD EPYC).", "r²SCAN Fermi sheets at 0 K, with their orbits in a magnetic field, in our DFT code, 2 runs (6 atoms): 15 to 85 s each on 16 vCPUs (AMD EPYC, Intel Xeon).", "PBEsol Fermi sheets at 295 K, with their orbits in a magnetic field, in our DFT code, in which at least one calculation stopped for want of memory: 30 s on 16 vCPUs (AMD EPYC).", "PBEsol Fermi sheets at 295 K, with their orbits in a magnetic field, in our DFT code (6 atoms): 23 s on 16 vCPUs (AMD EPYC).", "LAK Fermi sheets at 295 K, with their orbits in a magnetic field, in our DFT code (6 atoms): 133 s on 16 vCPUs (Intel Xeon).", "HSE06 Fermi sheets at 295 K, with their orbits in a magnetic field, in our DFT code (6 atoms): 76 s on 16 vCPUs (AMD EPYC).", "r²SCAN with spin–orbit coupling Fermi sheets at 295 K, with their orbits in a magnetic field, in our DFT code (6 atoms): 75 s on 16 vCPUs (AMD EPYC).", "PBEsol Fermi sheets at 295 K, for the sum over their triangles, in our DFT code, 2 runs (6 atoms): 23 to 127 s each on 16 vCPUs (Intel Xeon)."]}